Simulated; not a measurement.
{"reaction": "[Pt(C₂H₃O₂)(H₂O)₃]⁺ ⇌ [Pt(C₂H₃O₂)(OH)(H₂O)₂] + H⁺", "what": "Loss of a proton from Pt(II) with 1 × acetate, at a net charge of +1", "ligand": {"name": "acetate", "as_a_neutral_molecule": "C₂H₄O₂", "SMILES_without_its_movable_protons,_and_with_its_donors_numbered": "[O-:1]C(C)=[O:2]"}, "about": "An equilibrium in water at 25 °C and infinite dilution, of the sort that decides what wet etches, cleans and polishes dissolve and keep in solution. A complex here has one central atom, and is given in its lowest form found, with whatever number of bound waters that has. Ions and ligands are crossed to fill series, so many of these species would really precipitate, polymerise or react further, or form too slowly to be seen, and none of that is considered.", "series": ["Loss of a proton from M(II) with 1 × acetate, at a net charge of +1", "Loss of a proton from Pt(II) with 1 × L, at a net charge of +1", "Loss of a proton from Pt(II) with n × acetate, at a net charge of +2 − n", "Loss of a proton from Pt(II) with 1 × acetate, at a net charge of q"], "method": {"solvent": "There are two models of the water, both inside a continuum. The fuller one gives each solute 12 explicit outer waters, beyond any that are bound to its centre. The other has no outer waters. The continuum has no hydrogen bonds, and hydrates small or highly charged ions too weakly, so without outer waters a reaction that neutralises charge is often too favourable by many powers of ten.", "structures": "The learned potential OrbMol-v2, with a cheap continuum and corrections from DFT, searched the number of bound waters, the donors, the protons' places, the shape and the conformation. The lowest forms were then relaxed in B3LYP-D4 by PySCF, in C-PCM water with SMD's radii, with def2-SVP on H to F, def2-TZVP on heavier atoms (less the main groups' f functions), and diffuse functions on N, chalcogens and halogens. They were ranked by their free energy in ωB97M-V, the main method, less 8 kJ/mol for each bound water, which is our estimate of its gain from outer waters. The lowest was given outer waters, as were any close second and any likely form with one or two more bound waters, which may last only among outer ones. The lowest of those was then taken, by that method and the potential's vibrations, or by DFT's own where those were in doubt. It's used in every method. The model with no outer waters uses the form from which that cluster was begun, which needn't be its own lowest. Except under its clusters, a species is described below as it is with no outer waters.", "outer_waters": "The learned potential searched about 250 arrangements of the outer waters on that form, and B3LYP-D4 relaxed the whole of the likeliest cluster in which the solute keeps its protons and ligands. Its vibrations are from one-sided differences of DFT's forces, less the potential's estimate of their anharmonic error. A solute X has the chemical potential of X(H₂O)₁₂, less that of (H₂O)₁₂ at a twelfth of the liquid's concentration. One minimum so stands for the liquid's many arrangements. Bound waters may come off as it relaxes, which leaves more than 12 outer ones, and those further ones are subtracted at water's own chemical potential. The solute's conformation isn't searched again among the waters, so it may keep an inner hydrogen bond that they would really open. A free ligand, or an ion with only water's ligands, usually has the mean of two or three independent searches. Any CCSD(T) value with outer waters is ωB97M-V's, plus what CCSD(T) changes in the reaction without them, in which each proton is for this counted as H₃O⁺ less H₂O. There is none if a species has another form among the waters.", "free_energies": "All methods share the terms for nuclear motion: a rigid rotor with B3LYP-D4's unscaled harmonic vibrations, from differences of its forces, with Grimme's free-rotor entropy for modes under about 100 cm⁻¹. Small imaginary wavenumbers, which waters' nearly free turns often give, count as real. The terms include the spin's multiplicity and the symmetry number, which for a complex and its clusters is that of its donors on the nearest ideal polyhedron, halved if it's chiral and its ligand isn't. A linear complex has the whole molecule's, if that is larger. Other forms, conformers and orbital degeneracy aren't counted. Solutes are at 1 mol/L, and water is the pure liquid.", "energies": "Final energies are single points by PySCF, in the def2-TZVPD basis with density fitting, in SMD's continuum of water at 25 °C, with SMD18's radii for Br and I and at least 2 Å for each metal. Elements past Kr have def2's scalar-relativistic core potentials, and there is no other relativity, no spin–orbit coupling and no counterpoise correction. The second continuum is C-PCM, with 1.2 times the van der Waals radii (1.32 Å for H, and at least 2.4 Å for metals) and no surface tensions. The values in a vacuum are on the same structures. There most ions with two or more negative charges don't bind their last electrons, which only the basis holds in. CCSD(T) is a composite estimate of its basis limit in a vacuum, with ωB97M-V's solvation energy added: Hartree–Fock in quadruple zeta, MP2's correlation extrapolated from triple and quadruple zeta (both by PySCF), and Psi4's DLPNO-CCSD(T) less its local MP2 in triple zeta, with its normal cut-offs, but for a tight one on pairs and looser ones on triples. The bases are jun-cc-pV(n+d)Z for H, B to F and Al to Cl, cc-pwCVnZ for the d block, and aug-cc-pwCVnZ less its highest diffuse shell for the heavier p block, with core potentials from Cu on. The d block's outer cores and the heavier p block's d shells are correlated, and other cores are frozen. On 14 small reactions of ours, the local approximation was 0.014 eV (0.6% of their mean size) from canonical CCSD(T) on average, and at most 0.04 eV (3%), and bound every complex a little too weakly.", "water": "With outer waters, a water molecule's chemical potential is the step from (H₂O)₁₂ to (H₂O)₁₃, by the means of about 16 searches of each. Without them, it's that of one molecule in the continuum, at 55.34 mol/L.", "protons": "With outer waters, the proton's chemical potential is calculated, as the step from (H₂O)₁₂ to H⁺(H₂O)₁₂. Without them it isn't calculated: its hydration free energy is −1112.5 kJ/mol, which Tissandier and colleagues derived from measurements (as given by Kelly, Cramer and Truhlar, J. Phys. Chem. B 111, 408).", "properties": "Charges, spins and Wiberg's bond orders are of ωB97M-V's orbitals in SMD, in intrinsic atomic orbitals that are built on the free atoms' Hartree–Fock orbitals. The frontier levels are that calculation's too, where the lowest empty one is often a diffuse state, and the dipole is about the centre of mass.", "tests": "Of 464 species that were searched again with twice the starts, 13 came out over 14 kJ/mol lower with outer waters, which is 2.5 powers of ten in a constant, and 13 as much higher. The largest fall was 25 kJ/mol. Of 925 searches of outer waters on ions that had several, 1 ended over 25 kJ/mol above their middle one, or the lower of two. Such a stray is left out, but wouldn't be noticed in a complex with a ligand, which nearly always has only one. In 189 reactions with no outer waters, ωB97M-V/def2-QZVPPD was 2.9 kJ/mol from the main method on average (4.2% of their free energies' mean size). In 189 reactions with no outer waters, ωB97M-V by Psi4 was 0.9 kJ/mol from the main method on average (1.3% of their free energies' mean size).", "runs": "The runs below include those on rival forms, whose warnings needn't apply to the forms that are used."}, "results": [{"model": "with 12 outer waters", "equation": "[Pt(C₂H₃O₂)(H₂O)₃]⁺ ⇌ [Pt(C₂H₃O₂)(OH)(H₂O)₂] + H⁺", "known_error": "Against 183 pKa values of complexes and oxoacids that were measured, or follow from measured constants, ωB97M-V's values with 12 outer waters were 1.6 powers of ten off on average (26% of their mean size), with a mean error of −0.3. The other methods' average misses were: PBE0-D3(BJ) 2.2, r²SCAN-D4 2.6, CCSD(T) 2.1 (on 81). Between like-charged cases that differ only in the ion or the ligand, the 1548 changes were off by 55% of their measured mean size, and 90% of the 1221 of a power of ten or more had the right sign. Within one oxidation state, the 563 changes were off by 80% of their measured mean size, and 85% of the 362 of a power of ten or more had the right sign. The check of ωB97M-V, whose marks were 2 powers of ten, 50% and 85%, was missed. For the 50 with this case's charges, the mean error was −0.1, with a standard deviation of 2.5. Too few have this ion or this ligand to give an error for those.", "scatter": "Independent searches of one solute's outer waters scatter by about 6 kJ/mol, which here is a standard deviation of about 1.4 in the value.", "pKa": {"ωB97M-V": 1.5, "PBE0-D3(BJ)": 0.9, "r²SCAN-D4": -0.3, "CCSD(T)": 1.3}, "agreement": "The 4 methods differ in sign, and span 1.8, or 120% of ωB97M-V's value. They share the structures and the model of the water, whose errors aren't in that spread."}, {"model": "with no outer waters", "equation": "[Pt(C₂H₃O₂)(H₂O)₃]⁺ ⇌ [Pt(C₂H₃O₂)(OH)(H₂O)₂] + H⁺", "known_error": "Against 184 pKa values of complexes and oxoacids that were measured, or follow from measured constants, ωB97M-V's values with no outer waters were 3.7 powers of ten off on average (61% of their mean size), with a mean error of −1.6. The other methods' average misses were: PBE0-D3(BJ) 3.7, r²SCAN-D4 3.6, LC-ωPBE-D3(BJ) 3.8, CCSD(T) 4.3 (on 98). Between like-charged cases that differ only in the ion or the ligand, the 1583 changes were off by 91% of their measured mean size, and 87% of the 1256 of a power of ten or more had the right sign. Within one oxidation state, the 564 changes were off by 118% of their measured mean size, and 85% of the 363 of a power of ten or more had the right sign. The check of ωB97M-V, whose marks were 2 powers of ten, 50% and 85%, was missed. For the 50 with this case's charges, the mean error was −2.6, with a standard deviation of 3.1. Too few have this ion or this ligand to give an error for those.", "pKa": {"ωB97M-V": 1.2, "PBE0-D3(BJ)": 3.3, "r²SCAN-D4": 1.6, "LC-ωPBE-D3(BJ)": 3.9, "CCSD(T)": 2.6}, "agreement": "The 5 methods agree in sign, and span 2.7, or 225% of ωB97M-V's value. They share the structures and the model of the water, whose errors aren't in that spread.", "in_another_continuum": {"ωB97M-V in C-PCM": -0.7}}], "free_energy's_parts_kJ_per_mol": {"ωB97M-V energy in a vacuum": 952.3, "ωB97M-V SMD solvation": 220.7, "the protons' cited hydration": -1112.5, "B3LYP-D4 nuclear motion, with spin and symmetry": -53.6, "total with no outer waters": 6.8, "ωB97M-V change to the model with outer waters": 1.8, "total with 12 outer waters": 8.7}, "species": [{"species": "[Pt(C₂H₃O₂)(H₂O)₃]⁺", "spin": "singlet", "spins_tried": ["singlet"], "coordination_number": 4, "shape": "square planar", "opposite_each_other": ["H₂O and H₂O", "H₂O and carboxyl O of C₂H₃O₂"], "bonds_to_the_centre": [{"donor": "carboxyl O of C₂H₃O₂", "B3LYP-D4_lengths_Å": [2.003], "ωB97M-V_bond_orders": [0.46]}, {"donor": "H₂O", "B3LYP-D4_lengths_Å": [2.032, 2.058, 2.07], "ωB97M-V_bond_orders": [0.41, 0.35, 0.32]}], "ωB97M-V_charges_e": {"Pt": 0.93, "C₂H₃O₂": -0.52, "H₂O, on average": 0.2}, "most_positive_proton": {"on": "O", "ωB97M-V_charge_e": 0.456, "B3LYP-D4_bond_length_Å": 0.975}, "ωB97M-V_levels_eV": {"highest filled": -9.941, "lowest empty": 0.452}, "ωB97M-V_dipole_D": 10.15, "ωB97M-V_SMD_solvation_energy_kJ_per_mol": -319.8, "CCSD_T1_diagnostic": 0.0163, "B3LYP-D4_zero_point_energy_kJ_per_mol": 335.8, "symmetry_number": 2, "searched": {"relaxations by the learned potential": 352, "constitutions ranked by DFT": 17, "forms that DFT began to relax": 6}, "B3LYP-D4_harmonic_wavenumbers_cm⁻¹": "63i 36i 31 58 87 152 173 177 217 226 286 332 450 464 474 507 575 614 643 654 717 801 805 855 957 1027 1042 1156 1345 1380 1414 1440 1536 1587 1593 1619 2646 3047 3134 3174 3690 3698 3734 3756 3765", "B3LYP-D4_atoms_Å": "Pt 0.000 0.000 0.000; O 1.132 0.020 1.653; C 0.716 -0.175 2.864; C 1.768 -0.027 3.930; O -0.467 -0.438 3.164; H 2.772 -0.220 3.532; H 1.732 1.012 4.297; H 1.547 -0.695 4.773; O 1.710 0.458 -1.048; O -1.093 0.001 -1.758; O -1.705 -0.513 0.981; H 2.518 0.148 -0.597; H 1.820 1.421 -1.154; H -1.302 0.905 -2.058; H -0.618 -0.421 -2.498; H -2.388 0.174 0.879; H -1.392 -0.502 1.961", "its_clusters_with_outer_waters": [{"hydrogen_bonds_given_to_the_outer_waters": 5, "hydrogen_bonds_taken_from_them": 3, "ωB97M-V_charge_on_them_e": 0.42, "B3LYP-D4_bonds_to_the_centre_Å": {"carboxyl O of C₂H₃O₂": [2.029], "H₂O": [2.034, 2.047, 2.051]}, "ωB97M-V_chemical_potential_less_that_with_no_outer_waters_kJ_per_mol": -27.7}], "the_first_cluster's_B3LYP-D4_atoms_Å": "Pt 0.000 0.000 0.000; O 0.920 0.222 1.795; C 0.447 -0.084 2.964; C 1.386 0.199 4.108; O -0.679 -0.583 3.153; H 2.264 -0.461 4.020; H 1.747 1.237 4.050; H 0.890 0.023 5.070; O 1.642 0.877 -0.860; O -0.877 -0.186 -1.841; O -1.624 -0.932 0.794; H 2.391 1.033 -0.195; H 1.452 1.736 -1.354; H -1.091 0.737 -2.207; H -0.293 -0.664 -2.515; H -2.479 -0.438 0.576; H -1.461 -0.864 1.786; O 1.145 2.944 -2.375; H 1.639 3.772 -2.272; H 1.414 2.551 -3.251; O -3.338 2.829 -0.810; H -3.542 1.938 -0.429; H -2.958 3.336 -0.077; O 0.566 -1.511 -3.567; H 1.504 -1.371 -3.293; H 0.489 -1.090 -4.438; O 1.651 1.613 -4.659; H 2.028 0.770 -4.361; H 0.722 1.395 -4.920; O -3.508 -1.143 -2.261; H -3.804 -0.728 -3.085; H -2.560 -0.902 -2.182; O -1.483 2.197 -2.678; H -0.650 2.686 -2.498; H -2.155 2.503 -2.014; O -3.823 0.275 0.050; H -4.624 0.088 0.600; H -3.926 -0.227 -0.795; O 3.010 -0.912 -2.464; H 2.548 -0.202 -1.960; H 3.611 -0.448 -3.068; O -5.985 -0.172 1.672; H -6.841 -0.041 1.235; H -6.020 -1.082 2.007; O 3.496 0.935 0.962; H 3.931 0.094 0.675; H 2.803 0.657 1.592; O -1.017 1.221 -5.234; H -1.352 1.549 -4.370; H -1.291 0.292 -5.272; O 4.466 -1.422 -0.091; H 5.418 -1.473 -0.267; H 4.044 -1.348 -0.977"}, {"species": "[Pt(C₂H₃O₂)(OH)(H₂O)₂]", "spin": "singlet", "spins_tried": ["singlet"], "coordination_number": 4, "shape": "square planar", "opposite_each_other": ["H₂O and H₂O", "OH and carboxyl O of C₂H₃O₂"], "bonds_to_the_centre": [{"donor": "carboxyl O of C₂H₃O₂", "B3LYP-D4_lengths_Å": [2.062], "ωB97M-V_bond_orders": [0.34]}, {"donor": "OH", "B3LYP-D4_lengths_Å": [1.995], "ωB97M-V_bond_orders": [0.51]}, {"donor": "H₂O", "B3LYP-D4_lengths_Å": [2.041, 2.064], "ωB97M-V_bond_orders": [0.39, 0.34]}], "ωB97M-V_charges_e": {"Pt": 0.88, "C₂H₃O₂": -0.6, "H₂O, on average": 0.17, "OH": -0.62}, "most_positive_proton": {"on": "O", "ωB97M-V_charge_e": 0.451, "B3LYP-D4_bond_length_Å": 0.975}, "ωB97M-V_levels_eV": {"highest filled": -8.84, "lowest empty": 0.68}, "ωB97M-V_dipole_D": 3.63, "ωB97M-V_SMD_solvation_energy_kJ_per_mol": -99.2, "CCSD_T1_diagnostic": 0.0168, "B3LYP-D4_zero_point_energy_kJ_per_mol": 301.0, "symmetry_number": 2, "searched": {"relaxations by the learned potential": 176, "constitutions ranked by DFT": 9, "forms that DFT began to relax": 9}, "B3LYP-D4_harmonic_wavenumbers_cm⁻¹": "16 42 49 68 90 144 175 180 219 227 276 321 449 484 510 550 561 617 621 701 785 838 934 959 1026 1043 1165 1349 1392 1419 1457 1527 1584 1608 2592 3045 3131 3168 3697 3745 3767 3783", "B3LYP-D4_atoms_Å": "Pt 0.000 0.000 0.000; O 1.437 1.141 0.941; C 1.574 2.414 0.835; C 2.739 3.020 1.575; O 0.822 3.146 0.143; H 3.587 3.097 0.874; H 2.488 4.033 1.916; H 3.046 2.392 2.421; O 0.866 -1.642 0.902; O -1.331 -1.246 -0.810; O -0.872 1.608 -0.903; H -1.774 1.747 -0.563; H -1.650 -0.850 -1.636; H 1.838 -1.641 0.828; H 0.567 -2.470 0.483; H -0.285 2.378 -0.545", "its_clusters_with_outer_waters": [{"hydrogen_bonds_given_to_the_outer_waters": 3, "hydrogen_bonds_taken_from_them": 4, "ωB97M-V_charge_on_them_e": 0.05, "B3LYP-D4_bonds_to_the_centre_Å": {"carboxyl O of C₂H₃O₂": [2.061], "OH": [2.012], "H₂O": [2.045, 2.045]}, "ωB97M-V_chemical_potential_less_that_with_no_outer_waters_kJ_per_mol": -33.0}], "the_first_cluster's_B3LYP-D4_atoms_Å": "Pt 0.000 0.000 0.000; O 0.854 1.325 1.328; C 0.597 2.596 1.416; C 1.326 3.314 2.522; O -0.198 3.194 0.668; H 2.408 3.140 2.433; H 1.113 4.389 2.495; H 1.005 2.898 3.490; O 1.225 -1.393 0.861; O -0.770 -1.399 -1.223; O -1.262 1.377 -0.833; H -2.200 1.152 -0.512; H -1.430 -0.968 -1.789; H 1.841 -1.828 0.191; H 0.697 -2.150 1.251; H -0.988 2.220 -0.361; O -0.048 -3.544 1.775; H -0.921 -3.442 1.327; H 0.504 -4.156 1.230; O 1.093 -2.275 -2.925; H 0.374 -1.925 -2.321; H 1.281 -1.552 -3.542; O -4.410 -1.667 -1.109; H -3.793 -2.187 -0.541; H -5.297 -1.959 -0.852; O -2.366 -2.711 0.505; H -1.762 -2.256 -0.146; H -2.526 -2.030 1.198; O 1.723 -4.913 0.195; H 2.365 -5.464 0.668; H 2.241 -4.150 -0.148; O -0.475 0.044 3.613; H -0.065 -0.824 3.847; H 0.091 0.421 2.914; O 0.462 -2.464 4.249; H 0.312 -2.933 3.395; H 1.418 -2.515 4.399; O -2.790 -0.658 2.373; H -3.447 -0.796 3.071; H -1.953 -0.387 2.838; O 2.814 -2.570 -0.861; H 2.312 -2.440 -1.706; H 3.563 -1.923 -0.861; O -3.605 0.711 0.104; H -3.340 0.312 0.967; H -3.960 -0.057 -0.402; O 4.654 -0.579 -0.651; H 4.302 -0.110 0.146; H 5.565 -0.819 -0.425; O 3.614 0.723 1.541; H 3.739 0.190 2.340; H 2.645 0.873 1.492"}], "run_times": ["a search by a learned potential (OrbMol-v2, with a cheap continuum), with single points and forces by B3LYP-D4 in C-PCM water in PySCF, 3 runs (19 to 20 atoms): 219 to 353 s each on 8 vCPUs (AMD EPYC).", "relaxation of the likeliest forms by B3LYP-D4 in C-PCM water, in PySCF, 2 runs (16 to 17 atoms): 488 to 739 s each on 8 vCPUs (Intel Xeon).", "a search by a learned potential (OrbMol-v2, with a cheap continuum), with single points by B3LYP-D4 in C-PCM water in PySCF (3 atoms): 18 s on 8 vCPUs (AMD EPYC).", "relaxation of the likeliest forms by B3LYP-D4 in C-PCM water, in PySCF (3 atoms): 17 s on 4 vCPUs (AMD EPYC).", "vibrations by B3LYP-D4 in C-PCM water, in PySCF (3 atoms): 5 s on 4 vCPUs (AMD EPYC).", "def2-TZVPD single points in PySCF, in four functionals in SMD water, and in ωB97M-V also in C-PCM and a vacuum, 9 runs (3 to 17 atoms): 11 to 511 s each on 4 vCPUs (AMD EPYC, Intel Xeon).", "vibrations by B3LYP-D4 in C-PCM water, in PySCF, 2 runs (16 to 17 atoms): 182 to 346 s each on 16 vCPUs (AMD EPYC).", "a search of outer waters by a learned potential (OrbMol-v2, with a cheap continuum), 2 runs (52 to 53 atoms): 806 to 1,089 s each on 32 vCPUs (AMD EPYC).", "relaxation with outer waters by B3LYP-D4 in C-PCM water, in PySCF, 2 runs (52 to 53 atoms): 464 to 986 s each on 16 vCPUs (AMD EPYC).", "vibrations with outer waters by B3LYP-D4 in C-PCM water, in PySCF, 4 runs (52 to 53 atoms): 1,439 to 2,398 s each on 32 vCPUs (AMD EPYC, Intel Xeon).", "def2-TZVPD single points in PySCF, in three functionals in SMD water, 2 runs (52 to 53 atoms): 1,030 to 1,144 s each on 16 vCPUs (AMD EPYC)."]}